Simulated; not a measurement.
{"formula": "NaNO2", "space_group": "Imm2", "property": "the electronic and static permittivities, Born charges and optical vibrations at Γ", "method": {"name": "the dielectric response, starting from the crystal as relaxed in r²SCAN+rVV10", "program": "our DFT code", "run_in": "r²SCAN+rVV10", "as_run": ["Our DFT code calculated the response to a field by perturbation theory in r²SCAN, and the vibrations at Γ from displacements in r²SCAN+rVV10, for the relaxed crystal."], "by_quantity": ["birefringence: r²SCAN, of the electrons alone, at long wavelengths; in size", "electronic permittivity: r²SCAN", "refractive index: r²SCAN, of the electrons alone, at long wavelengths"], "in_general": "Perturbation theory gives the electronic permittivity and, except in most magnets, the Born charges. Where it can't take the ground state's functional, another stands in. Harmonic vibrations give the ions' part. Against measurements, r²SCAN's electronic permittivity was typically 5% off (HSE06's 2%), at worst 31% high or 66% low, and the top frequency 3%. Across 120 crystals, r²SCAN's static permittivity was typically 4% off below 20, and 21% above. Our DFT code gives the electrons' response and force constants. A repeat uses VASP. Our own scripts take slopes where runs give only forces or Berry phases, impose symmetry and sum rules, find the modes, and apply Gonze and Lee's formulas."}, "notes": ["Our DFT code calculated the response to a field by perturbation theory in r²SCAN, and the vibrations at Γ from displacements in r²SCAN+rVV10, for the relaxed crystal."], "values": {"electronic_permittivity": "2.22 (in r²SCAN)", "static_permittivity": 4.4, "refractive_index": "1.489 (in r²SCAN)", "birefringence": "0.295 (in r²SCAN)", "lowest_optical_vibration_at_Γ_in_cm⁻¹": 147, "highest_vibration_at_Γ_without_the_longitudinal_shift_in_cm⁻¹": 1367, "highest_vibration_at_Γ_with_the_longitudinal_shift_in_cm⁻¹": 1386}, "structure": {"cell": {"a": 3.426, "b": 5.375, "c": 5.473}, "sites": [["Na", "2a", 0, 0, 0], ["N", "2a", 0, 0, 0.4641], ["O", "4d", 0, 0.1964, 0.5888]], "relaxed_in": "r²SCAN+rVV10", "starting_structure": "a measured one from the Crystallography Open Database"}, "notes_on_the_results": {"notes": ["Electronic permittivity ε∞, with the ions held: 1.84 along a, 2.72 along b and 2.09 along c, with a mean of 2.22. Well below the gap and above the vibrations, the mean gives a refractive index of 1.489, and the birefringence is 0.295.", "Born charges in e, as means over directions: Na +1.10, N +0.91 (principal values −0.10, +0.21 and +2.61), O −1.00 (principal values −2.05, −0.50 and −0.46). For a shift and a field along c they are +1.06, +0.21 and −0.64.", "Static permittivity, with the ions free and the cell held: 3.70 along a, 5.82 along b and 3.54 along c, with a mean of 4.35. Of the 2.13 that the ions add to the mean, 0.53 comes from the vibration at 229 cm⁻¹ (kinetic energy 51% O and 48% Na), 0.49 from that at 177 cm⁻¹ (58% Na and 36% N) and 0.47 from that at 226 cm⁻¹ (67% Na and 24% O). The lowest vibration that adds 0.1 or more is at 173 cm⁻¹ (67% O, 18% Na and 15% N), and adds 0.30. The polar vibrations' mean frequency, weighted by what each adds and taken over inverse squares, is 213 cm⁻¹.", "Optical vibrations at Γ, without the longitudinal shift, in cm⁻¹: 147, 173*, 177*, 226*, 229*, 251*, 844*, 1248*, 1367*. Those marked * are infrared-active. The lowest one's kinetic energy is 100% O, and the highest one's 53% N and 47% O. With the field that a long polar wave brings, the highest frequency in any direction is 1386 cm⁻¹, and that vibration's kinetic energy is 60% N and 40% O."]}, "run_times": {"this_calculation": ["Our DFT code, r²SCAN+rVV10 finite-difference Γ-point phonons with their ground state (4 atoms, 288 k-points): 9.8 min on 4 vCPUs (Intel Xeon 6975P-C).", "Our DFT code, r²SCAN DFPT permittivity and Born charges with their ground state (4 atoms, 288 k-points): 47 s on 4 vCPUs (Intel Xeon).", "Together these used 43 vCPU-minutes."]}}